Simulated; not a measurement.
{"material": "amorphous Ge₂₁As₂₀S₅₉", "nominal_atomic_percent": {"As": 20.0, "Ge": 21.0, "S": 59.0}, "how_its_cells_were_made": "A learned potential (a NEP) cooled 6 melts of about 100 atoms (starting temperature 1200 K) at 0.7 K/ps, under 0.3 GPa, and another, PET-MAD, annealed them. VASP, in r²SCAN+rVV10 without spin, then relaxed each glass's atoms and volume at 0 K. The melts were cooled under a load, which was chosen to bring six trial glasses near their measured densities. So fast a quench leaves more disorder than a real glass has, and the composition may really crystallise or unmix.", "cells": 6, "density": {"method": "The volume that VASP's r²SCAN+rVV10 gave after the learned potential's quench.", "known_error": "It was about 4% under the measured density in 32 chalcogenide glasses and films.", "g_per_cm3": 3.01}, "thermal_conductivity": {"method": "Calculated by the harmonic theory of Allen and Feldman, in r²SCAN+rVV10 without spin, by our plane-wave PAW DFT code. That relaxed each cell's atoms again at its volume, to 0.003 eV/Å, and found its force constants by perturbation theory, at 300 eV and Γ. They were interpolated to 4×4×4 wavevectors, with the long-ranged forces of the Born charges. A mode's diffusivity sums its couplings to the others by the heat flux, and we gave that sum's delta function a Gaussian's standard deviation of 0.58 to 0.6 meV, which is four spacings of the lower half of the modes. The modes have Bose–Einstein statistics, and the structure is frozen at every temperature. Anharmonicity, the long free paths of sound waves, any electrons' heat and a film's interfaces are left out.", "known_error": "It usually reads low, and it failed its check on changes. For about 35 chalcogenide glasses and films at room temperature, it gave a median of about 0.75 of the measured value, and 0.6 to 1.15 for eight in ten. Most bulk selenides read about 0.7, as did Ge₂Sb₂Te₅, the best-measured film, while one laboratory's films and two Te-rich glasses mostly read high. It followed the changes among bulk Ge–Ga–Se glasses, but among like tellurides it did worse than assuming none. Other temperatures are unchecked, and many such glasses soften or crystallise below 600 K.", "numerical_tests": "In tests on about ten chalcogenide cells, another k-point moved the value at 300 K by up to 4%, and the recommended 500 eV by about 1% at most. Leaving out the Born charges' forces lowered it by 2 to 6%. VASP's force constants, with our own sum, gave 7% more in one cell. Twice the atoms moved GeSe₂'s by −1 ± 3%.", "cautions": ["Some of these results are doubtful; see the notes after them."], "at_300_k_w_per_m_k": 0.2, "its_standard_error_over_the_cells": 0.004, "by_cell_at_300_k_w_per_m_k": {"1": 0.192, "2": 0.201, "3": 0.199, "4": 0.194, "5": 0.217, "6": 0.201}, "thermal_diffusivity_at_300_k_mm2_per_s": 0.147, "by_temperature_w_per_m_k": {"100 K": 0.16, "150 K": 0.179, "200 K": 0.19, "250 K": 0.197, "300 K": 0.2, "400 K": 0.205, "500 K": 0.207, "600 K": 0.208}, "notes_on_the_results": {"cautions": ["In cells 1, 4 and 6, some interpolated modes away from Γ are imaginary, and are left out."]}}, "minimum_thermal_conductivity": {"method": "Cahill and Pohl's formula, for comparison, with the speeds of sound from Voigt's averages of VASP's r²SCAN+rVV10 elastic constants. For those a learned potential proposed how the ions follow a strain.", "known_error": "It reads high. For about 35 chalcogenides, the value at 300 K was a median 1.3 times the measured one, and 1.1 to 2.1 for eight in ten. Such cells' Young's moduli average about 14% under the measured ones, so the speeds are probably a little low.", "longitudinal_and_transverse_speeds_km_per_s": [2.61, 1.42], "at_300_k_w_per_m_k": 0.33, "at_high_temperature_w_per_m_k": 0.34}, "thermodynamics": {"method": "Our harmonic sums over the same r²SCAN+rVV10 modes of our DFT code, at constant volume.", "known_error": "They weren't checked against measurements. They leave out anharmonicity, expansion, the glass transition and the configurational entropy.", "heat_capacity_j_per_g_k": {"100 K": 0.267, "150 K": 0.35, "200 K": 0.402, "250 K": 0.433, "300 K": 0.453, "400 K": 0.475, "500 K": 0.486, "600 K": 0.492}, "vibrational_entropy_at_300_k_j_per_k_and_mole_of_atoms": 31.9, "zero_point_energy_mev_per_atom": 40.1}, "vibrations": {"method": "Our sums over the same harmonic r²SCAN+rVV10 modes and Allen–Feldman diffusivities of our DFT code, with the cells pooled. A participation ratio is 1 where all atoms share a mode's energy equally.", "known_error": "They weren't checked against measurements. In four cells of various glasses, VASP's wavenumbers agreed within about 5 cm⁻¹ (root mean square). So small a cell describes the lowest band poorly, and overstates a localised mode's participation ratio.", "columns": ["per cent of the modes", "their mean diffusivity in mm²/s", "per cent of the conductivity at 300 K", "their mean participation ratio at Γ", "per cent of the infrared intensity at Γ, by the Born charges of every cell"], "by_wavenumber_per_cm": {"0 to 50": [8.8, 0.44, 29.4, 0.45, 0.3], "50 to 100": [15.8, 0.252, 30.0, 0.47, 1.1], "100 to 150": [17.0, 0.152, 19.1, 0.41, 3.4], "150 to 200": [12.8, 0.083, 7.7, 0.3, 5.0], "200 to 250": [5.7, 0.016, 0.7, 0.09, 1.4], "250 to 300": [2.1, 0.013, 0.2, 0.04, 8.3], "300 to 350": [12.6, 0.052, 4.1, 0.16, 36.0], "350 to 400": [17.2, 0.07, 7.0, 0.23, 33.9], "400 to 450": [7.9, 0.043, 1.9, 0.14, 10.5], "450 to 500": [0.2, 0.004, 0.0, 0.04, 0.2]}}, "dielectric_response": {"method": "Perturbation theory in r²SCAN+rVV10 by our DFT code, on one shifted k-point, with the ions' part from the harmonic modes at Γ. One soft mode can dominate that part in a cell, so these are medians over every cell.", "known_error": "These weren't checked against measurements, and defect levels in a quenched cell's gap can inflate them. In 99 chalcogenide cells the electronic constant was a median 6% above that of a method in VASP, and the static one 9%.", "electronic_dielectric_constant": 5.4, "static_dielectric_constant": 7.53, "mean_born_charges_e": {"As": 1.19, "Ge": 2.57, "S": -1.33}}, "run_times": ["r²SCAN+rVV10 relaxation, perturbation theory with a field and Allen–Feldman sums in our DFT code, 6 runs (100 atoms): 588 to 747 s each on 16 vCPUs (AMD EPYC)."]}